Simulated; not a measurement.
{"formula": "ZnMoN2", "space_group": "P6_3/mmc", "property": "infrared spectrum", "method": {"name": "r²SCAN, from the harmonic vibrations at Γ and the Born charges", "program": "dft", "known_error": "In our tests of r²SCAN on 200 measured infrared and Raman lines of 41 crystals, half of the frequencies were within 1.6% and nine in ten within 7%, soft ones worst, but no intensity was compared with a measurement."}, "notes": ["By symmetry, the optical modes are A1g + E1g + 2E2g, seen in Raman spectra alone; 2A2u + 2E1u, seen in infrared spectra alone; and 2B1g + 2B2u + 2E2u, seen in neither.", "Only a few kinds of bond are examined in naming a mode's motion, so it may also stretch others.", "The lines are at their harmonic, transverse frequencies. Stability away from Γ wasn't calculated. Intensities are areas, averaged over directions and for a mole of the formula as it's written. A relative one has the largest as 100, and is null where symmetry forbids the line. Brackets give the direction of the field that is absorbed. Only the main shares of the kinetic energy are given."], "caution": "The crystal's structure or ground state is in some doubt; see the notes after the results.", "structure": {"cell": {"a": 2.905, "c": 10.694}, "sites": [["Zn", "2a", 0, 0, 0], ["Mo", "2c", "1/3", "2/3", 0.25], ["N", "4f", "1/3", "2/3", 0.6294]], "relaxed_in": "r²SCAN", "starting_structure": "a calculated one from the Open Quantum Materials Database"}, "values": {"infrared_active_lines": 4, "strongest_line_cm-1": 528, "its_intensity_km_per_mol": 1098, "total_intensity_km_per_mol": 2262, "highest_polar_longitudinal_frequency_cm-1": 721, "lines": [{"frequency_cm-1": 72, "symmetry": "E2g", "relative_intensity": null, "raman_active": true, "kinetic_energy": "Mo 78%, N 22%"}, {"frequency_cm-1": 81, "symmetry": "E2u", "relative_intensity": null, "raman_active": false, "kinetic_energy": "Zn 100%"}, {"frequency_cm-1": 101, "symmetry": "E1u (⊥ c)", "relative_intensity": 26, "raman_active": false, "kinetic_energy": "Zn 65%, Mo 28%"}, {"frequency_cm-1": 199, "symmetry": "B1g", "relative_intensity": null, "raman_active": false, "kinetic_energy": "Mo 84%, N 16%"}, {"frequency_cm-1": 238, "symmetry": "A2u (∥ c)", "relative_intensity": 30, "raman_active": false, "kinetic_energy": "Zn 65%, Mo 26%"}, {"frequency_cm-1": 244, "symmetry": "B2u", "relative_intensity": null, "raman_active": false, "kinetic_energy": "Zn 98%"}, {"frequency_cm-1": 469, "symmetry": "E1g", "relative_intensity": null, "raman_active": true, "kinetic_energy": "N 100%", "motion": "stretches Mo–N and Zn–N"}, {"frequency_cm-1": 472, "symmetry": "E2u", "relative_intensity": null, "raman_active": false, "kinetic_energy": "N 100%", "motion": "stretches Mo–N and Zn–N"}, {"frequency_cm-1": 516, "symmetry": "E2g", "relative_intensity": null, "raman_active": true, "kinetic_energy": "N 78%, Mo 22%", "motion": "stretches Mo–N"}, {"frequency_cm-1": 528, "symmetry": "E1u (⊥ c)", "relative_intensity": 100, "raman_active": false, "kinetic_energy": "N 78%, Mo 22%", "motion": "stretches Mo–N"}, {"frequency_cm-1": 660, "symmetry": "A2u (∥ c)", "relative_intensity": 50, "raman_active": false, "kinetic_energy": "N 76%, Mo 24%", "motion": "stretches Mo–N"}, {"frequency_cm-1": 716, "symmetry": "B2u", "relative_intensity": null, "raman_active": false, "kinetic_energy": "N 98%", "motion": "stretches Zn–N and Mo–N"}, {"frequency_cm-1": 733, "symmetry": "A1g", "relative_intensity": null, "raman_active": true, "kinetic_energy": "N 100%", "motion": "stretches Zn–N and Mo–N"}, {"frequency_cm-1": 739, "symmetry": "B1g", "relative_intensity": null, "raman_active": false, "kinetic_energy": "N 84%, Mo 16%", "motion": "stretches Mo–N and Zn–N"}]}, "ground_state": {"method": "r²SCAN", "program": "dft", "energy_above_hull_meV_per_atom": 22, "magnetic_order": "none"}, "notes_on_the_results": {"notes": ["The Born charges, as means over directions and each element's atoms, are 2.97 for Zn, 1.19 for Mo and −2.08 for N. A line's dipole needn't follow from the mean Born charges, since their principal values run from 2.60 to 3.72 for Zn and from 0.67 to 1.44 for Mo.", "The remaining notes are on the crystal's structure and ground state.", "Another structure of this formula, one from the Materials Project in space group P6_3mc, lies 15 meV per atom below the crystal.", "In r²SCAN, a gap as narrow as this crystal's is often half the real one, or less."]}, "run_times": {"this_property": ["r²SCAN DFPT Γ-point phonons, permittivity and Born charges with their ground state (8 atoms, 243 k-points, further k-points of its own for the field's response): 15 s on 16 vCPUs (AMD EPYC)."]}}